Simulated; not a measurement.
{"formula": "Mg14NbSn", "space_group": "Amm2", "property": "relaxed structure and formation energy", "method": {"name": "r²SCAN", "program": "dft", "known_error": "On alloys and other crystals with few anions or none in our tests, it missed measured formation enthalpies by 0.05 eV per atom and volumes by 1.5% on average. Its competing phases and elements may have used any of our builds. Put on one zero, their energies agreed within 0.13 meV per atom in nine of ten, but about one magnetic run in fifty ended in another state."}, "notes": ["A learned potential took the relaxation's first steps, and DFT finished it. No distortion of lower symmetry was looked for, except any that an order of spins or orbitals brings, so the crystal may be unstable against one.", "The values with spin–orbit coupling rest on a further run, with no atom moved and the spins started along c. All the others leave it out.", "The hull is built from a list of measured and predicted phases of these elements, in the same method. Most of those were relaxed by a learned potential and then loosely by DFT, which in a few left the potential's cell as it was.", "In our tests the cohesive energies of 22 transition metals missed by 0.4 eV per atom on average, and a compound carries its elements' errors in proportion.", "The states at the Fermi level are averaged over about 0.1 eV.", "A label such as Mg1 counts that element's sites, in the structure's order.", "The formation energy is relative to hcp Mg, bcc Nb and grey Sn.", "The relaxed crystal is itself among the listed phases, one from the Materials Project.", "r²SCAN puts grey tin, the reference for Sn, about 0.1 eV per atom too far below white tin, the metal (against the real difference in Mehl et al., arXiv:2010.07168). So a metal's formation energy can be about 0.1 eV too high for each Sn atom, as our fit to measured intermetallics also finds, with a wide scatter. That changes its energy above the hull only where elemental Sn is a competing phase.", "r²SCAN can give a metal moments that are too large, or that the real one lacks, and can choose the wrong order."], "caution": "Some of these results are doubtful; see the notes after them.", "structure": {"cell": {"a": 10.276, "b": 6.186, "c": 11.022}, "sites": [["Mg", "2a", 0, 0, 0.0004], ["Mg", "2a", 0, 0, 0.5], ["Mg", "4c", 0.2472, 0, 0.6649], ["Mg", "4c", 0.2521, 0, 0.161], ["Mg", "4d", 0, 0.2495, 0.251], ["Mg", "4e", 0.5, 0.2485, 0.2489], ["Mg", "8f", 0.2536, 0.2448, 0.9144], ["Nb", "2b", 0.5, 0, 1.0004], ["Sn", "2b", 0.5, 0, 0.5013]], "relaxed_in": "r²SCAN", "before_relaxation": {"source": "a calculated one from the Alexandria database", "space_group": "Amm2", "cell": {"a": 10.353, "b": 6.194, "c": 11}, "sites": [["Mg", "2a", 0, 0, 0], ["Mg", "2a", 0, 0, 0.499], ["Mg", "4c", 0.2449, 0, 0.6659], ["Mg", "4c", 0.2546, 0, 0.1601], ["Mg", "4d", 0, 0.2485, 0.2506], ["Mg", "4e", 0.5, 0.2494, 0.2488], ["Mg", "8f", 0.2549, 0.2437, 0.9154], ["Nb", "2b", 0.5, 0, 0.9995], ["Sn", "2b", 0.5, 0, 0.5022]]}}, "values": {"formation_energy_eV_per_atom": 0.031, "energy_above_hull_meV_per_atom": 83, "cohesive_energy_eV_per_atom": 2.07, "band_gap_eV": 0.0, "states_at_fermi_level_per_eV_per_atom": 0.39, "unenhanced_sommerfeld_coefficient_mJ_per_K2_per_mol_of_atoms": 0.93, "density_g_per_cm3": 2.62, "volume_Å3_per_atom": 21.89, "magnetic_order": "antiferromagnetic", "kind_of_order_is_decided_in_this_method": true, "net_moment_μB_per_formula_unit": 0.0, "formation_energy_with_spin_orbit_eV_per_atom": 0.032, "band_gap_with_spin_orbit_eV": 0.0, "states_at_fermi_level_with_spin_orbit_per_eV_per_atom": 0.39, "dimensions_of_bonding": 3, "is_polar": true, "nearest_neighbours_Å": {"Mg–Mg": 3.03, "Nb–Sn": 3.09}, "neighbours": {"Mg1, Mg2 and Mg5": "12 Mg at 3.09 to 3.19 Å [anticuboctahedron]", "Mg3": "11 Mg at 3.09 to 3.18 Å and 1 Sn at 3.16 Å [anticuboctahedron]", "Mg4": "11 Mg at 3.09 to 3.21 Å and 1 Nb at 3.10 Å [anticuboctahedron]", "Mg6": "8 Mg at 3.07 to 3.17 Å, 2 Nb at 3.14 and 3.18 Å and 2 Sn at 3.14 and 3.18 Å [anticuboctahedron]", "Mg7": "10 Mg at 3.03 to 3.21 Å, 1 Nb at 3.10 Å and 1 Sn at 3.13 Å [anticuboctahedron]", "Nb": "2 Sn at 3.09 Å and 10 Mg (6 at 3.10, 2 at 3.14 and 2 at 3.18 Å)", "Sn": "2 Nb at 3.09 Å and 10 Mg at 3.13 to 3.18 Å [anticuboctahedron]"}, "lowest_mixture_of_other_formulas": [{"formula": "Mg", "share_of_atoms": 0.792}, {"formula": "Mg2Sn", "space_group": "Fm-3m", "share_of_atoms": 0.125, "formation_energy_eV_per_atom": -0.26, "structure_is_from": "the Materials Project"}, {"formula": "Nb3Sn", "space_group": "Pm-3n", "share_of_atoms": 0.083, "formation_energy_eV_per_atom": -0.226, "structure_is_from": "the Materials Project"}], "energy_above_that_mixture_meV_per_atom": 83}, "notes_on_the_results": {"notes": ["Learned potentials relaxed some other structures of this formula and put them higher, and DFT didn't calculate them, so one may still be lower. The nearest is in space group P-6m2, and is estimated to lie about 5 meV per atom higher.", "In its magnetic order, a distortion strains the crystal by up to 0.4%, which is averaged out in the structure that is given."]}, "run_times": {"relaxation_and_ground_state": ["The learned potential PET-MAD, first guess at the structure, which DFT may not use (16 atoms): 11 s on 4 vCPUs (Intel Xeon).", "r²SCAN single point, 2 runs (16 atoms): 38 s (108 k-points, light settings) and 53 s (32 k-points, spin-polarised) on 4 vCPUs (Intel Xeon).", "r²SCAN single point, 11 runs (spin-polarised): from 15 s (16 atoms, 96 k-points, light settings) to 2.6 min (16 atoms, 648 k-points) on 16 vCPUs, summing to 8.0 min.", "r²SCAN relaxation, 3 runs (spin-polarised): from 29 s (16 atoms, 120 k-points, 5 steps) to 3.9 min (32 atoms, 320 k-points, 4 steps) on 16 vCPUs, summing to 4.9 min.", "r²SCAN single point with band energies (32 atoms, 320 k-points, bands at 117 k-points, spin-polarised): 8.7 min on 16 vCPUs (Intel Xeon).", "r²SCAN single point with density of states (32 atoms, 45 k-points, 360-point k-mesh for the density of states, spin-polarised): 5.1 min on 16 vCPUs (AMD EPYC).", "r²SCAN+SOC single point with density of states (32 atoms, 45 k-points, 360-point k-mesh for the density of states): 3.2 min on 16 vCPUs (AMD EPYC).", "Together these used 8.1 vCPU-hours."]}}